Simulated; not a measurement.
{"formula": "TaSi2", "space_group": "P6_422", "property": "relaxed structure and ground state", "method": {"name": "LAK", "program": "VASP 6.6.1", "in_general": "The crystal is relaxed with density functional theory in VASP, a plane-wave PAW code, using LAK, a meta-GGA functional, with spin. DFT starts from a learned potential's guess (PET-MAD or PET-OMat) where that lies near the starting structure, and from the starting structure too where the guess goes far. A few collinear magnetic orders are tried wherever a moment survives, and the relaxation keeps the starting symmetry unless such an order lowers it. All this is at 0 K, for perfectly ordered crystals, without zero-point energy, spin–orbit coupling, a Hubbard U or long-range dispersion forces. VASP gives the energies, forces and stresses, and our own optimiser moves the atoms and the cell, with the stress corrected for the finite cutoff."}, "values": {"volume_Å3_per_atom": 14.59, "density_g_per_cm3": 8.99, "formation_energy_eV_per_atom": -0.363, "band_gap_eV": 0.0, "magnetic_order": "none"}, "structure": {"cell": {"a": 4.803, "c": 6.574}, "sites": [["Ta", "3c", 0.5, 0, 0], ["Si", "6i", 0.1575, 0.315, 0]], "relaxed_in": "LAK", "starting_structure": "a measured one from the Crystallography Open Database", "before_relaxation": {"space_group": "P6_422", "cell": {"a": 4.784, "c": 6.57}, "sites": [["Ta", "3c", 0.5, 0, 0], ["Si", "6i", 0.159, 0.318, 0]]}}, "measured": ["Measured at an unlisted temperature: a = 4.784 Å and c = 6.570 Å (Materials Research Society Symposia Proceedings 646 N4.3.1, 2001; COD 1532207). The relaxed volume is 0.9% larger. In the measured cell, the relaxed fractional coordinates put every atom within 0.02 Å of its measured place."], "notes_on_the_results": {"notes": ["Relaxed TaSi₂: space group P6_422, 9 atoms in the primitive cell, 14.59 Å³ per atom, 8.99 g/cm³", "Neighbours: Ta has 10 Si (4 at 2.61, 4 at 2.74 and 2 at 2.85 Å) and 4 Ta at 3.25 Å. Si has 5 Si (2 at 2.55, 1 at 2.62 and 2 at 2.85 Å) and 5 Ta (2 at 2.61, 2 at 2.74 and 1 at 2.85 Å).", "Formation energy: −0.363 eV per atom, from bcc Ta (space group Im-3m) and Si (space group Fd-3m).", "Magnetism: no moments. No lower state came from starting with parallel spins.", "Band gap (LAK): none, so it is a metal. The density of states at the Fermi level, averaged over about 0.1 eV, is 0.31 per eV per atom."]}, "run_times": {"this_calculation": ["VASP, LAK single point, 4 runs (9 atoms): from 41 s (245 k-points, light settings) to 1.9 min (245 k-points, spin-polarised, light settings) on 4 vCPUs (AMD EPYC), summing to 4.8 min.", "The learned potential PET-OMat, finite-difference Hessian to precondition DFT's relaxation (9 atoms): 13 s on 4 vCPUs (AMD EPYC).", "VASP, LAK relaxation (9 atoms, 245 k-points, 4 steps): 2.6 min on 4 vCPUs (AMD EPYC).", "VASP, LAK single point with band energies (9 atoms, 384 k-points, bands at 100 k-points): 3.3 min on 4 vCPUs (Intel Xeon).", "Together these used 44 vCPU-minutes."]}}